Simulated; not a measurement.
{"formula": "GdScO3", "space_group": "P6_3/mmc", "property": "Bader charges", "method": {"name": "r²SCAN, with Bader's analysis of the density", "program": "our DFT code", "known_error": "In our tests on over 100 crystals, our DFT code's and VASP's mean charges of an element differed by 0.01 e in the median, and by about 0.3 e at most, in perchlorates, where our DFT code's match a calculation with all the electrons."}, "notes": ["A Bader charge is not an oxidation state: in a salt it's usually smaller, and in an alloy it also counts how the atoms share the space.", "Our own script averages the atoms' charges, and gives any maximum of the density on a bond between two like atoms of a non-metal or metalloid to those atoms.", "The remaining notes are on the crystal's structure and ground state.", "The gap in r²SCAN is typically 20 to 30% too narrow, by our tests.", "r²SCAN can choose the wrong magnetic order, or give one to a crystal that really has none."], "structure": {"cell": {"a": 3.611, "c": 12.298}, "sites": [["Gd", "2a", 0, 0, 0], ["Sc", "2c", "1/3", "2/3", 0.25], ["O", "2b", 0, 0, 0.25], ["O", "4f", "1/3", "2/3", 0.0836]], "relaxed_in": "r²SCAN", "starting_structure": "a calculated one from the Alexandria database"}, "values": {"mean_charges_e": {"Gd": 2.16, "Sc": 2.07, "O": -1.41}, "mean_basin_volumes_Å3": {"Gd": 14.3, "Sc": 9.3, "O": 15.3}}, "ground_state": {"method": "r²SCAN", "program": "our DFT code", "energy_above_hull_meV_per_atom": 42, "magnetic_order": "antiferromagnetic"}, "notes_on_the_results": {"notes": ["The remaining notes are on the crystal's structure and ground state.", "The crystal lies 42 meV per atom above another structure of this formula, a measured one (COD 1539552) in space group Pnma."]}, "run_times": {"this_property": ["Our DFT code, r²SCAN single point with Bader charges (20 atoms, 150 k-points, spin-polarised): 26 s on 16 vCPUs (AMD EPYC)."]}}